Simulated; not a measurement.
{"formula": "NaGdTiO4", "space_group": "P4/nmm", "property": "electric field gradients and quadrupole couplings", "method": {"name": "r²SCAN", "program": "dft", "known_error": "In our tests on 74 crystals, none a known magnet or with a U, 83 quadrupole couplings lay typically 10% from the measured ones, but small ones can be far off, and in four salts with nearly degenerate d orbitals Fe's Mössbauer splittings were mostly 1.6 to 3 times too large."}, "notes": ["The gradients are for atoms at rest. Vzz is the tensor's principal value of largest size. A coupling is the size of eQVzz/h, for the isotope's tabulated quadrupole moment Q (Stone, IAEA, INDC(NDS)-0833, 2021). A site's number counts its element's sites in the structure's order.", "Spin–orbit coupling is left out, which can move the gradients at and beside Gd. In our tests it moved some heavy elements' by next to nothing, and Bi's in Bi₂Se₃ by over half.", "The gradient at Gd is less sure than the known error says: in our tests on three metals, Gd's was 0.4 to 1.6 times the measured one.", "The gradients are those of the magnetic state, whose order, uneven filling of the orbitals or slight distortion can give a site a gradient or an asymmetry that the structure's symmetry forbids. Where it makes a site's atoms differ, the largest is given. An NQR line leaves out the hyperfine field of that order, which would split it.", "The remaining notes are on the crystal's structure and ground state.", "A real form can lie above another if it is made at high pressure or temperature. DFT can also misrank two forms, as r²SCAN puts rutile above anatase, and hcp Co above bcc.", "The gap in r²SCAN is typically 20 to 30% too narrow, by our tests.", "r²SCAN can choose the wrong magnetic order, or give one to a crystal that really has none."], "structure": {"origin_choice": 2, "cell": {"a": 3.7, "c": 12.826}, "sites": [["Na", "2c", 0.25, 0.25, 0.0828], ["Gd", "2c", 0.25, 0.25, 0.3939], ["Ti", "2c", 0.25, 0.25, 0.7678], ["O", "2c", 0.25, 0.25, 0.5672], ["O", "2c", 0.25, 0.25, 0.9044], ["O", "4f", 0.75, 0.25, 0.2709]], "relaxed_in": "r²SCAN", "starting_structure": "a calculated one from the Materials Project"}, "values": {"sites": {"Na": {"Vzz_1e21_V_per_m2": -0.32, "asymmetry": 0.0, "Vzz_axis": "along c (towards a neighbouring O)", "isotope": "23Na", "quadrupole_coupling_size_MHz": 0.812, "highest_NQR_line_MHz": 0.406}, "Gd": {"Vzz_1e21_V_per_m2": -21.7, "asymmetry": 0.0, "isotope": "155Gd", "quadrupole_coupling_size_MHz": 668, "highest_NQR_line_MHz": 334}, "Ti": {"Vzz_1e21_V_per_m2": 2.25, "asymmetry": 0.0, "isotope": "49Ti", "quadrupole_coupling_size_MHz": 13.4, "highest_NQR_line_MHz": 2.88}, "O1": {"Vzz_1e21_V_per_m2": -2.8, "asymmetry": 0.0, "isotope": "17O", "quadrupole_coupling_size_MHz": 1.73, "highest_NQR_line_MHz": 0.52}, "O2": {"Vzz_1e21_V_per_m2": -1.73, "asymmetry": 0.0, "isotope": "17O", "quadrupole_coupling_size_MHz": 1.07, "highest_NQR_line_MHz": 0.321}, "O3": {"Vzz_1e21_V_per_m2": 1.6, "asymmetry": 0.55, "isotope": "17O", "quadrupole_coupling_size_MHz": 0.989, "highest_NQR_line_MHz": 0.282}}}, "ground_state": {"method": "r²SCAN", "program": "dft", "energy_above_hull_meV_per_atom": 21, "magnetic_order": "antiferromagnetic"}, "notes_on_the_results": {"notes": ["The remaining notes are on the crystal's structure and ground state.", "Another structure of this formula, one from the Materials Project in space group Pbcm, lies 7 meV per atom below the crystal."]}, "run_times": {"this_property": ["r²SCAN single point with electric field gradients (14 atoms, 196 k-points, spin-polarised): 70 s on 4 vCPUs (AMD EPYC)."]}}